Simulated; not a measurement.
{"formula": "MnCO3", "space_group": "R-3c", "property": "relaxed structure and ground state", "method": {"name": "r²SCANh", "program": "dft", "in_general": "The crystal is relaxed with density functional theory in a plane-wave PAW code, using r²SCANh, a hybrid of r²SCAN with a tenth of exact exchange, with spin. DFT starts from a learned potential's guess (PET-MAD or PET-OMat) where that lies near the starting structure, and from the starting structure too where the guess goes far. A few collinear magnetic orders are tried wherever a moment survives, and the relaxation keeps the starting symmetry unless such an order lowers it. All this is at 0 K, for perfectly ordered crystals, without zero-point energy, spin–orbit coupling, a Hubbard U or long-range dispersion forces. Here r²SCAN relaxes each crystal first and searches its magnetic orders. r²SCANh then relaxes it again on a coarser k-mesh, and its energy is corrected to the usual mesh by the change that r²SCAN shows between the two. That leaves an error of about 2 meV per atom in an insulator, and up to 20 in a metal. Where both functionals give a crystal no moments and a gap of over 0.15 eV, and r²SCAN shows that the coarser mesh displaces its structure, that is corrected in the same way."}, "structure": {"cell": {"a": 4.762, "c": 15.564}, "sites": [["Mn", "6b", 0, 0, 0], ["C", "6a", 0, 0, 0.25], ["O", "18e", 0.2691, 0, 0.25]], "relaxed_in": "r²SCANh", "starting_structure": "a measured one from the Crystallography Open Database", "before_relaxation": {"space_group": "R-3c", "cell": {"a": 4.773, "c": 15.642}, "sites": [["Mn", "6b", 0, 0, 0], ["C", "6a", 0, 0, 0.25], ["O", "18e", 0.2695, 0, 0.25]]}}, "values": {"volume_Å3_per_atom": 10.19, "density_g_per_cm3": 3.75, "formation_energy_eV_per_atom": -1.815, "band_gap_eV": 4.86, "least_direct_gap_eV": 4.96, "magnetic_order": "antiferromagnetic", "net_spin_moment_μB_per_formula_unit": 0.0, "largest_atomic_spin_moment_μB": 4.3}, "measured": ["Measured at an unlisted temperature: a = 4.773 Å and c = 15.642 Å (Maslen et al., Acta Crystallographica B, 1995; COD 2101387). The relaxed volume is 1.0% smaller. In the measured cell, the relaxed fractional coordinates put every atom within 0.01 Å of its measured place."], "notes_on_the_results": {"notes": ["Relaxed MnCO₃: space group R-3c, 10 atoms in the primitive cell, 10.19 Å³ per atom, 3.75 g/cm³", "Neighbours: Mn has 6 O at 2.19 Å [MnO₆ octahedron]. C has 3 O at 1.28 Å. O has 1 C at 1.28 Å and 2 Mn at 2.19 Å. The shortest Mn–Mn distance is 3.78 Å.", "Formation energy: −1.815 eV per atom, from antiferromagnetic δ-Mn (space group Im-3m, not its usual form), graphite (space group P6_3/mmc) and O₂ molecules.", "Magnetism: antiferromagnetic, with no net moment. Spins are opposed in all of the Mn–Mn pairs at 3.78 Å and in none at 4.76 Å. The spins form alternating (001) layers, 2.6 Å apart. The moments within atomic spheres, whose radii are about 0.4 of each atom's shortest bond and so grow with it, are Mn ±4.30 μB. r²SCAN searched the magnetic orders from six collinear starts, and its best with opposed spins was then relaxed in r²SCANh, as were parallel spins. In r²SCANh it lies 14.3 meV per Mn below them. In r²SCAN itself, the best order with opposed spins lies 20 meV per Mn below parallel spins.", "r²SCAN had relaxed the crystal to 10.24 Å³ per atom.", "Band gap (r²SCANh): 4.86 eV, indirect, from the zone-boundary point k = (0.5, 0, 0.5) to the zone-boundary point k = (0, 0, 1.5). The least direct gap is 4.96 eV, at the zone-boundary point k = (0, 0, 1.5). On this structure r²SCAN's gap is 3.47 eV, and its least direct gap is 3.52 eV. Here k is in the reciprocal axes of the conventional cell."]}, "run_times": {"this_calculation": ["r²SCAN single point, 11 runs (spin-polarised): from 5 s (10 atoms, 4×4×4 k-mesh, light settings) to 19 s (20 atoms, 32 k-points, light settings) on 4 vCPUs, summing to 2.3 min.", "r²SCAN single point, 2 runs (10 atoms, 432 k-points, spin-polarised): 6 to 10 s each on 16 vCPUs.", "r²SCAN relaxation (10 atoms, 108 k-points, spin-polarised, 5 steps): 27 s on 4 vCPUs (AMD EPYC).", "r²SCANh single point, 4 runs (10 atoms, 36 k-points, spin-polarised): 17 to 25 s each on 16 vCPUs (Intel Xeon), summing to 78 s.", "PBEsol+U single point, 2 runs (10 atoms, 25 k-points, spin-polarised): 3 s each on 4 vCPUs (Intel Xeon).", "r²SCANh relaxation, 2 runs (10 atoms, 36 k-points, spin-polarised, 4 steps): 51 to 59 s each on 16 vCPUs (Intel Xeon).", "r²SCAN single point with band energies, 2 runs (10 atoms, 432 k-points, spin-polarised): 9 s (bands at 51 k-points) and 22 s (bands at 140 k-points) on 16 vCPUs (Intel Xeon).", "r²SCANh single point with band energies (10 atoms, 4×4×4 k-mesh, bands at 3 k-points, spin-polarised): 27 s on 16 vCPUs (AMD EPYC).", "Together these used 81 vCPU-minutes."]}}